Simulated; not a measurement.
{"property": "formation energy and charge levels of a defect in a 2D semiconductor or insulator", "host": "monolayer WS₂ (2H) under 4% biaxial tension", "formula": "WS2", "defect": "an adatom of F", "symbol": "F_ad", "series": ["Adatoms on monolayer WS₂ under 4% biaxial tension, with what is put in changing", "F_ad in monolayer WS₂, with the biaxial strain changing"], "method": "Plane-wave PAW DFT in our DFT code, on a free-standing monolayer that repeats only in its plane, with no symmetry and no vibrations. r²SCAN+rVV10 made 89 rough relaxations in a cell of 48 sites at one k-point, from different sites, remade bonds, random moves and net spins, and from the lowest neutral shapes among 120 relaxations in the learned potential PET-MAD and in another. r²SCAN+rVV10 relaxed the lowest few at each charge in the main cell of 108 sites at Γ, and HSE06, which has no dispersion here, relaxed the lowest few of those, and each charge's shape at the next. r²SCAN+rVV10 also tried HSE06's lowest. rev-vdW-DF2 relaxed only r²SCAN+rVV10's lowest, or failing that HSE06's. Each of these three functionals has its own lattice, which is strained and held. Forces were brought under 0.025 eV/Å. The charges from −2 to +2 were tried. The screened hybrid is a single point on HSE06's structure. It is r²SCAN with a share of exact exchange that follows the sheet's calculated screening, from 6% at short range to 100% at long range. Spin–orbit coupling is only in the values that name it, which are single points with any moment along the normal. Each listed charge's lowest state in the main cell was tested by our DFT code's search for lower electronic states. A charged cell is corrected to a lone defect by our own form of the dielectric-slab correction (after Komsa and others, Phys. Rev. X 4, 031044), with r²SCAN+rVV10's static polarisabilities and the far atoms' potentials.", "lab_check_and_known_error": "This kind missed its lab check for levels, sites and ionisation energies, and passed it for the type of doping. The levels were measured by tunnelling in Mo and W dichalcogenides on substrates, while these sheets are free, and are themselves uncertain by 0.1 to 0.35 eV. With spin–orbit shifts added, HSE06's one-electron levels missed 21 measured depths by 0.30 eV on average (14% of the gap, against a mark of 10%), mostly by being shallower, and ordered 87% of clearly different pairs rightly. Its charge transition levels missed 12 by 0.29 eV (15%), the screened hybrid's by 0.27 (14%), and both ordered only 55% rightly. HSE06 had the measured type of doping in 24 of 26 cases, and the site, shape or spin in 10 of 14, some of them measured on thicker crystals, and two hosts' ionisation energies missed by 3% on average. Before doubtful measurements were set aside those were 25 of 29, 10 of 15 and, for three hosts, 6%. No formation energy was checked against a measurement. In r²SCAN+rVV10, and mostly in Mo and W dichalcogenides, a cell about twice as large moved formation energies and levels by 0.02 eV on average (under 1% of the mean energy or gap), though a shallow carrier's can move by 0.2. In that functional VASP repeated 49 formation energies to 0.02 eV on average (0.7% of their mean size), and 99 levels to under 0.01 eV (0.3% of the gap). In 59 cases from across this kind, a search with three times the starts found an HSE06 state that was over 0.1 eV lower (4% of a typical gap) at 10 of 195 charges, by up to 0.85 eV, though at none in a Mo or W dichalcogenide.", "definitions": "A defect counts as named while its guests stay near their sites and no other atom leaves its own by most of a bond. Other defects of the same atoms, such as swaps, weren't searched in full. Charge transition levels are thermodynamic, between the lowest shapes and spins found at each charge, and include the weakly screened energy of charging a sheet in vacuum. Of the band gaps, only the screened hybrid's and G₀W₀'s have that energy too, so a level just beyond another method's edge (a negative depth) can be inside a free sheet's gap. The screened hybrid's depths can be a few tenths of an eV too large, as its gap is mostly wider than G₀W₀'s and lacks spin–orbit coupling. A substrate or a dielectric would narrow the gap, and make donors and acceptors shallower. A carrier spreads over the cell if its mean weight on the outer half of the atoms is over 60% of that on all. A charge that is only such a carrier isn't counted, and a method that doesn't hold a charge has no value for its levels. A defect that is positive at mid-gap acts as a donor, and one that is negative as an acceptor, while a neutral one may still be a deep trap. There two charges are given where a level lies within 0.1 eV, and a neutral defect's spread carrier counts as given up. The screening length is 2π times the in-plane polarisability. One-electron levels are Kohn–Sham eigenvalues above that method's valence band, aligned by the far atoms with no charge correction. They're among the ten bands on either side of the last filled one, less those that spread over the cell. Without spin or spin–orbit coupling each holds two electrons. HSE06's solid reservoirs have r²SCAN+rVV10's cells, which are scaled to its own minimum unless they hold layers, chains or molecules. In a limit that is rich in one of the host's elements, the monolayer sets the other's, and no further compound is considered. A method in which the monolayer is unstable against its elements has no such limits. Heights count from the bent sheet, and nearest atoms are in Å from the defect's middle, with z along the normal. Moments are Hirshfeld's. A small v is a vacancy.", "notes": ["At the charge +2, r²SCAN+rVV10 didn't hold a further hole at the defect.", "At the charge -2, r²SCAN+rVV10 didn't hold a further electron at the defect."], "host_values": {"lattice_constants_Å": {"HSE06": [3.285], "r²SCAN+rVV10": [3.297], "rev-vdW-DF2": [3.3]}, "bonds_in_HSE06_Å": {"W–S": [2.43]}, "band_gap_eV": {"HSE06": 1.38, "screened hybrid": 1.91, "r²SCAN+rVV10": 1.02, "rev-vdW-DF2": 1.01, "r²SCAN+rVV10 with spin–orbit coupling": 0.99}, "valence_band_from_the_vacuum_eV": {"HSE06": -5.89, "screened hybrid": -6.17, "r²SCAN+rVV10": -5.69, "rev-vdW-DF2": -5.74, "r²SCAN+rVV10 with spin–orbit coupling": -5.67}, "static_screening_length_in_r²SCAN+rVV10_Å": 41.2, "formation_energy_eV_per_formula_unit": {"HSE06": -2.58, "r²SCAN+rVV10": -2.39, "rev-vdW-DF2": -2.34}}, "formation_energy_when_neutral_eV": {"from F₂ gas": {"HSE06": -0.24, "r²SCAN+rVV10": -0.51, "rev-vdW-DF2": -0.54}}, "energy_released_as_the_free_neutral_atom_joins_the_sheet_eV": {"HSE06": 1.01, "r²SCAN+rVV10": 1.37, "rev-vdW-DF2": 1.72}, "charge_with_the_Fermi_level_at_mid_gap": {"HSE06": "0", "screened hybrid": "0", "r²SCAN+rVV10": "0", "rev-vdW-DF2": "0"}, "charges_stable_within_the_gap": {"HSE06": [1, 0, -1], "screened hybrid": [1, 0, -1]}, "charge_transition_levels": [{"transition": "(+1/0)", "from_the_vacuum_eV": {"HSE06": -5.33, "screened hybrid": -5.44, "r²SCAN+rVV10": -5.45, "rev-vdW-DF2": -5.58, "r²SCAN+rVV10 with spin–orbit coupling": -5.45}, "above_the_valence_band_eV": {"HSE06": 0.56, "screened hybrid": 0.72, "r²SCAN+rVV10": 0.24, "rev-vdW-DF2": 0.16, "r²SCAN+rVV10 with spin–orbit coupling": 0.22}, "below_the_conduction_band_eV": {"HSE06": 0.82, "screened hybrid": 1.18, "r²SCAN+rVV10": 0.77, "rev-vdW-DF2": 0.85, "r²SCAN+rVV10 with spin–orbit coupling": 0.76}}, {"transition": "(0/-1)", "from_the_vacuum_eV": {"HSE06": -4.85, "screened hybrid": -4.9, "r²SCAN+rVV10": -4.92, "rev-vdW-DF2": -5.08, "r²SCAN+rVV10 with spin–orbit coupling": -4.92}, "above_the_valence_band_eV": {"HSE06": 1.04, "screened hybrid": 1.27, "r²SCAN+rVV10": 0.77, "rev-vdW-DF2": 0.66, "r²SCAN+rVV10 with spin–orbit coupling": 0.75}, "below_the_conduction_band_eV": {"HSE06": 0.34, "screened hybrid": 0.64, "r²SCAN+rVV10": 0.25, "rev-vdW-DF2": 0.35, "r²SCAN+rVV10 with spin–orbit coupling": 0.24}}], "agreement_of_the_methods": "HSE06, r²SCAN+rVV10 and rev-vdW-DF2 agree on the sign of the formation energy from the elements, and span 0.30 eV, or 56% of the largest. HSE06, screened hybrid, r²SCAN+rVV10 and rev-vdW-DF2 agree on its charge at mid-gap. From the vacuum, the 4 functionals' (+1/0) levels span 0.25 eV, or 18% of HSE06's gap. From the vacuum, the 4 functionals' (0/-1) levels span 0.23 eV, or 17% of HSE06's gap.", "states": [{"charge": 1, "method": "HSE06", "net_spin_μB": 0, "structure": "One F lies 1.37 Å beyond the sheet's outer plane of atoms, in line with a site of S along the normal, with 1 S at 1.58 Å.", "Bader_charges_e": ["F -0.68"], "one_electron_levels_in_the_gap_eV": {"HSE06": [], "r²SCAN+rVV10 with spin–orbit coupling": []}, "charge_correction_eV": 0.73, "nearest_atoms": ["F 0.00 0.00 2.88", "S 0.00 0.00 1.30", "W -1.72 0.99 0.01", "W 1.72 0.99 0.01", "W 0.00 -1.99 0.01", "S -3.32 0.00 1.53", "S -1.66 2.88 1.53", "S 1.66 2.88 1.53", "S -1.66 -2.88 1.53", "S 3.33 0.00 1.53", "S 1.66 -2.88 1.53"]}, {"charge": 0, "method": "HSE06", "net_spin_μB": 1, "structure": "One F lies 1.66 Å beyond the sheet's outer plane of atoms, leaning from its nearest atom, with 1 S at 1.84 Å.", "largest_moments_μB": ["F 0.30", "S 0.29", "W 0.20"], "Bader_charges_e": ["F -0.55"], "one_electron_levels_in_the_gap_eV": {"HSE06": ["1.35: down, empty, 43% on S, 37% on W, 20% on F"], "r²SCAN+rVV10 with spin–orbit coupling": ["0.07: filled", "0.75: empty"]}, "nearest_atoms": ["F 0.00 0.00 3.19", "S -0.63 0.36 1.50", "S 2.65 0.38 1.52", "S 1.00 -2.48 1.52", "W 1.00 1.33 0.02", "W -0.65 -1.53 0.02", "S 0.99 3.23 1.53", "S -2.30 -2.47 1.53"], "next_states_found": [{"higher_by_eV": {"HSE06": 0.29}, "net_spin_μB": 1, "structure": "One F lies 1.35 Å beyond the sheet's outer plane of atoms, in line with a site of S along the normal, with 1 S at 1.59 Å."}, {"higher_by_eV": {"HSE06": 0.57}, "net_spin_μB": 1, "structure": "One F lies 1.58 Å beyond the sheet's outer plane of atoms, in a hollow, with 3 S at 2.43, 2.45 and 2.47 Å. No covalent bond's length joins the F to the sheet."}]}, {"charge": -1, "method": "HSE06", "net_spin_μB": 0, "structure": "One F lies 1.62 Å beyond the sheet's outer plane of atoms, in a hollow, with 3 S at 2.47 Å. No covalent bond's length joins the F to the sheet.", "Bader_charges_e": ["F -0.77"], "one_electron_levels_in_the_gap_eV": {"HSE06": [], "r²SCAN+rVV10 with spin–orbit coupling": []}, "charge_correction_eV": 0.86, "nearest_atoms": ["F 0.00 0.00 3.14", "S -0.01 -1.88 1.53", "S 1.62 0.94 1.53", "S -1.64 0.94 1.53", "W 1.63 -0.94 0.01", "W -0.01 1.89 0.01", "W -1.64 -0.94 0.01"]}], "lowest_neutral_shapes_of_the_search": [{"method": "r²SCAN+rVV10, roughly, in the small cell", "above_the_lowest_eV": 0.0, "net_spin_μB": 1, "structure": "One F lies 1.66 Å beyond the sheet's outer plane of atoms, leaning from its nearest atom, with 1 S at 1.85 Å."}, {"method": "r²SCAN+rVV10, roughly, in the small cell", "above_the_lowest_eV": 0.4, "net_spin_μB": 1, "structure": "One F lies 1.36 Å beyond the sheet's outer plane of atoms, in line with a site of S along the normal, with 1 S at 1.62 Å."}, {"method": "r²SCAN+rVV10, roughly, in the small cell", "above_the_lowest_eV": 0.71, "net_spin_μB": 1, "structure": "One F lies 0.95 Å beyond the sheet's outer plane of atoms, in line with a site of W along the normal, with 1 W at 2.08 Å."}], "run_times": ["r²SCAN+rVV10 single point in our DFT code (48 atoms): 14 s on 4 vCPUs (AMD EPYC).", "r²SCAN+rVV10 rough relaxations of the search, up to eight in turn, in our DFT code, 17 runs (49 atoms): 76 to 3,462 s each on 4 vCPUs (AMD EPYC 9755).", "relaxations with a learned potential, and not DFT (49 atoms): 3 s on one shared H100.", "relaxations with the learned potential PET-MAD, and not DFT (49 atoms): 90 s on 16 vCPUs (Intel Xeon).", "r²SCAN+rVV10 single point in our DFT code, 5 runs (108 to 109 atoms): 60 to 149 s each on 16 vCPUs (AMD EPYC 9755, Intel Xeon, Intel Xeon 6975P-C).", "r²SCAN+rVV10 relaxation in our DFT code, 8 runs (109 atoms): 86 to 456 s each on 16 vCPUs (AMD EPYC 9755, Intel Xeon 6975P-C).", "HSE06 single point in our DFT code (108 atoms): 418 s on 16 vCPUs (AMD EPYC 9755).", "HSE06 relaxation in our DFT code, 7 runs (109 atoms): 12 to 23 s each on one H100.", "HSE06 search for a lower electronic state in our DFT code, 3 runs (109 atoms): 51 to 66 s each on one H100.", "r²SCAN+rVV10 search for a lower electronic state in our DFT code, 3 runs (109 atoms): 330 to 584 s each on 16 vCPUs (AMD EPYC 9755, Intel Xeon 6975P-C).", "screened hybrid single point in our DFT code (108 atoms): 24 s on one H100.", "screened hybrid single point with a search for a lower electronic state in our DFT code, 3 runs (109 atoms): 42 to 102 s each on one H100.", "rev-vdW-DF2 single point in our DFT code (108 atoms): 26 s on 16 vCPUs (AMD EPYC).", "rev-vdW-DF2 relaxation with a search for a lower electronic state in our DFT code, 3 runs (109 atoms): 157 to 374 s each on 16 vCPUs (AMD EPYC 9755, Intel Xeon Platinum 8259CL).", "r²SCAN+rVV10 spin–orbit single point in our DFT code (108 atoms): 14 s on one H100.", "r²SCAN+rVV10 spin–orbit single point with a search for a lower electronic state in our DFT code, 3 runs (109 atoms): 20 to 40 s each on one H100."]}